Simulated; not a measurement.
{"formula": "ErAl2", "space_group": "Fd-3m", "property": "plasma frequency and Fermi velocity", "method": {"name": "r²SCAN", "program": "Our DFT code and BoltzTraP2 26.3.1", "known_error": "In our tests on 28 metals, its plasma frequencies missed the measured ones by 13% in the median and were mostly too high, most of all in the magnets Fe and FeSn, at 1.7 and 2.6 times the measured."}, "notes": ["BoltzTraP2 interpolated the bands from 165 irreducible k-points. The sums over the Fermi surface are at 300 K, without spin–orbit coupling. The plasma frequency is Drude's, unscreened. All electrons are taken to have one mean free path λ, which isn't calculated. Correlations that make electrons heavier are left out.", "The remaining notes are on the crystal's structure and ground state.", "Er is calculated as trivalent, with its 4f electrons held in the core, so their moment and levels are left out. Its PAW file is pslibrary's, regenerated with an added f projector that was set by agreement with VASP."], "caution": "The crystal's structure or ground state is in some doubt; see the notes after the results.", "values": {"plasma_frequency_eV": 3.87, "rms_fermi_velocity_1e5_m_per_s": 4.21, "resistivity_times_mean_free_path_1e-16_ohm_m2": 15.8}, "structure": {"origin_choice": 2, "cell": {"a": 7.78}, "sites": [["Er", "8a", 0.125, 0.125, 0.125], ["Al", "16d", 0.5, 0.5, 0.5]], "relaxed_in": "r²SCAN", "starting_structure": "a calculated one from the Materials Project"}, "ground_state": {"method": "r²SCAN", "program": "our DFT code", "energy_above_hull_meV_per_atom": 0, "magnetic_order_without_4f_moments": "none"}, "notes_on_the_results": {"notes": ["On their own k-mesh, these sums have 0.63 states per eV and atom at the Fermi level.", "The remaining notes are on the crystal's structure and ground state.", "Learned potentials relaxed some other structures of this formula and put them higher, and DFT didn't calculate them, so one may still be lower."]}, "run_times": {"this_property": ["Our DFT code, r²SCAN single point with band energies, 5 runs (6 atoms, 7×7×7 k-mesh): from 7 s (bands at 35 k-points) to 21 s (bands at 165 k-points) on 4 vCPUs, summing to 65 s.", "BoltzTraP2, band interpolation and Boltzmann transport, 3 runs (6 atoms, 5 bands): from 7 s (35 irreducible k-points) to 8 s (165 irreducible k-points) on 4 vCPUs (Intel Xeon), summing to 23 s.", "Together these used 5.9 vCPU-minutes."]}}